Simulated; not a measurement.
{"formula": "Li2NiO2", "space_group": "Immm", "property": "band gap", "method": {"name": "HSE06, without phonons or spin–orbit coupling, but for the values that name the coupling", "program": "dft", "known_error": "In our tests on eight compounds of Cr, Fe, Co or Ni without moments, HSE06's gap was always wider than the measured one, by 0.5 to 2.3 eV, about as much as it lay above plain r²SCAN's."}, "notes": ["If this gap lies between the filled and the empty d levels of Ni, HSE06 may overstate it, since in pyrite it sets such levels over 1 eV farther apart than GW does (Zhang and Jiang, 2021, Front. Chem. 9, 747972).", "HSE06's band edges were sought on its k-mesh, at points where the ground state's bands lie at or near their edges, and where its own levels pointed to a narrower gap. So a place that symmetry doesn't fix is usually taken from those bands, and is only rough.", "Coordinates of k are in the reciprocal axes of the conventional cell.", "The remaining notes are on the crystal's structure and ground state.", "A real form can lie above another if it is made at high pressure or temperature. DFT can also misrank two forms, as r²SCAN puts rutile above anatase, and hcp Co above bcc."], "values": {"band_gap_eV": 3.78, "gap_type": "indirect", "valence_top_at": "zone-boundary point k = (0, 0, 1)", "conduction_bottom_at": "near k = (0.28, 0.01, 1)", "least_direct_gap_eV": 4.16, "least_direct_gap_at": "zone-boundary point k = (0.5, 0.5, 0.5)", "band_gap_with_spin_orbit_eV": 3.78}, "structure": {"cell": {"a": 2.769, "b": 3.738, "c": 8.918}, "sites": [["Li", "4i", 0, 0, 0.2995], ["Ni", "2a", 0, 0, 0], ["O", "4j", 0.5, 0, 0.1423]], "relaxed_in": "r²SCAN+U (U = 2.4 eV on Ni)", "starting_structure": "a measured one from the Crystallography Open Database"}, "ground_state": {"method": "r²SCAN+U", "program": "dft", "energy_above_hull_meV_per_atom": 56, "band_gap_eV": 2.15, "magnetic_order": "none"}, "notes_on_the_results": {"notes": ["Spin–orbit coupling doesn't change the gap in r²SCAN on this structure, and so is taken not to change HSE06's.", "The remaining notes are on the crystal's structure and ground state.", "The crystal lies 56 meV per atom above another structure of this formula, one from the Materials Project in space group P-3m1."]}, "run_times": {"this_property": ["HSE06 single point with band energies (5 atoms, 243 k-points, bands at 7 k-points): 14 s on 16 vCPUs (AMD EPYC).", "r²SCAN single point, 2 runs (5 atoms): 4 s (200 k-points) and 8 s (972 k-points) on 4 vCPUs (AMD EPYC).", "r²SCAN single point with band energies, 3 runs (5 atoms, 200 k-points): from 4 s (bands at 15 k-points) to 6 s (bands at 38 k-points) on 4 vCPUs (AMD EPYC), summing to 15 s.", "r²SCAN+SOC single point with band energies (5 atoms, 200 k-points, with a search for the band edges over many further k-points): 12 s on 4 vCPUs (AMD EPYC).", "Together these used 6.3 vCPU-minutes.", "Of these, the runs added for a hybrid functional (methods run: HSE06) used 3.7 vCPU-minutes.", "Of these, the runs added for a study of the band edges with spin–orbit coupling (methods run: r²SCAN, r²SCAN+SOC) used 2.6 vCPU-minutes.", "A calculation may also rest on runs that weren't added for it."]}}